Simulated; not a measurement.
{"formula": "ScZr2Fe9", "space_group": "R-3m", "property": "magnetic moments under pressure", "method": {"name": "r²SCAN, from cells of slightly less and more volume with the shape and atoms relaxed, at 0 K", "program": "dft", "known_error": "In our tests of r²SCAN on three strongly magnetic metals, the net moment's fall with pressure was within 12% of the measured one in two of them, but three times too small in YFe₂, and in 29 crystals whose d ln m/d ln V was 1 or more, another meta-GGA found no magnetic order in half, and typically differed by a factor of two in the rest."}, "notes": ["The remaining notes are on the crystal's structure and ground state.", "r²SCAN puts the magnetic metals Cr, Fe and Co too low in energy beside many of their compounds, so one that has been made can seem unstable, most of all where that element is among its competing phases.", "r²SCAN can give a metal moments that are too large, or that the real one lacks, and can choose the wrong order."], "values": {"log_moment_slope_with_log_volume": 0.87, "hydrostatic_bulk_modulus_GPa": 142}, "structure": {"cell": {"a": 4.98, "c": 23.971}, "sites": [["Sc", "3a", 0, 0, 0], ["Zr", "6c", 0, 0, 0.1418], ["Fe", "3b", 0, 0, 0.5], ["Fe", "6c", 0, 0, 0.3329], ["Fe", "18h", 0.166, 0.834, 0.2503]], "relaxed_in": "r²SCAN", "starting_structure": "a calculated one from the Alexandria database"}, "ground_state": {"method": "r²SCAN", "program": "dft", "energy_above_hull_meV_per_atom": 40, "magnetic_order": "ferrimagnetic"}, "notes_on_the_results": {"notes": ["With 2% less and more volume (steps of 0.02 in ln V), and the shape and atoms relaxed, in the same magnetic order, the pressure changes by +2.99 and −2.71 GPa, which is a bulk modulus of 142 GPa. Each 1% of volume changes a by 0.37% and c by 0.27%.", "The integral of the spin density's size, which is 2.33 μB per atom, changes by −1.73% when squeezed and by +1.73% when stretched, so d ln m/d ln V is 0.87. The net moment changes by −0.164 and +0.179 μB per formula unit."]}, "run_times": {"this_property": ["r²SCAN relaxation in a fixed cell, 5 runs (12 atoms, 500 k-points, spin-polarised): from 15 s (3 steps) to 38 s (2 steps) on 16 vCPUs, summing to 2.5 min."]}}